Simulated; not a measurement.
{"formula": "Sc2In4O9", "space_group": "P-3c1", "property": "elastic stiffness", "method": {"name": "r²SCAN, from the stresses under strains of about 1% with the atoms relaxed, at 0 K", "program": "dft", "known_error": "In our tests of r²SCAN on semiconductors and insulators without moments, the bulk modulus was typically 6% from the measured one (167 crystals), and the shear modulus 4%, mostly too high (57)."}, "notes": ["The constants are the independent ones, in Voigt's notation, with x along a and y in the plane of a and b.", "The first three moduli are a polycrystal's, as Hill's means of Reuss's and Voigt's bounds, and they give the sound speeds and the Debye temperature. The hydrostatic bulk modulus is a single crystal's, in the limit of zero pressure. The minimum conductivity is Cahill's estimate of what vibrations alone would carry in the same solid fully disordered, at high temperature, and isn't the crystal's.", "An elastically stable crystal can still have unstable vibrations.", "The remaining notes are on the crystal's structure and ground state.", "The gap in r²SCAN is typically 20 to 30% too narrow, by our tests."], "structure": {"cell": {"a": 5.441, "c": 14.524}, "sites": [["Sc", "4c", 0, 0, 0.1448], ["In", "4d", "1/3", "2/3", 0.0233], ["In", "4d", "1/3", "2/3", 0.3096], ["O", "6f", 0.2903, 0, 0.25], ["O", "12g", 0.0359, 0.3604, 0.9161]], "relaxed_in": "r²SCAN", "starting_structure": "a calculated one from the Alexandria database"}, "values": {"bulk_modulus_GPa": 181, "shear_modulus_GPa": 72.5, "young_modulus_GPa": 192, "poisson_ratio": 0.32, "elastically_stable": true, "elastic_constants_GPa": {"C11": 303, "C12": 158, "C13": 122, "C33": 241, "C44": 71.9, "C14": 7.7}, "density_g_per_cm3": 6.18, "hydrostatic_bulk_modulus_GPa": 179, "bulk_modulus_bounds_GPa": [179, 183], "shear_modulus_bounds_GPa": [72.0, 73.1], "universal_anisotropy_index": 0.1, "bulk_over_shear_modulus": 2.5, "young_moduli_along_x_y_z_GPa": [202, 202, 177], "linear_compressibilities_along_x_y_z_per_TPa": [1.46, 1.46, 2.67], "longitudinal_sound_speed_km_per_s": 6.7, "transverse_sound_speed_km_per_s": 3.43, "mean_sound_speed_km_per_s": 3.84, "debye_temperature_K": 493, "minimum_lattice_thermal_conductivity_W_per_m_K": 1.4}, "ground_state": {"method": "r²SCAN", "program": "dft", "energy_above_hull_meV_per_atom": 41, "magnetic_order": "none"}, "run_times": {"this_property": ["r²SCAN relaxation in a fixed cell for the elastic constants (30 atoms, 54 k-points, 4 steps): 1.7 min on 4 vCPUs (Intel Xeon Platinum 8175M).", "r²SCAN relaxation in a fixed cell for the elastic constants, 2 runs (30 atoms, 54 k-points, 4 steps): 4 s each on one H100 GPU.", "r²SCAN relaxation in a fixed cell for the elastic constants (30 atoms, 54 k-points, 4 steps): 26 s on 16 vCPUs (AMD EPYC).", "Together these used 14 vCPU-minutes and 7 s of an H100."]}}